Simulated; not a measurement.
{"formula": "BaLa3Ni2O8", "space_group": "Amm2", "property": "band gap", "method": {"name": "HSE06, without phonons or spin–orbit coupling", "program": "dft", "known_error": "In our tests on 44 magnetic insulators of 3d metals, HSE06 missed the measured gap, mostly an edge of absorption, by 0.7 eV on average, and was usually too wide."}, "notes": ["The least direct gap is taken within one spin.", "HSE06's band edges were sought on its k-mesh, at points where the ground state's bands lie at or near their edges, and where its own levels pointed to a narrower gap. So a place that symmetry doesn't fix is usually taken from those bands, and is only rough.", "HSE06 can hold up moments and open a false gap in a compound that is really a metal, as many with one d electron or a mixed valence are.", "Coordinates of k are in the reciprocal axes of the conventional cell.", "The remaining notes are on the crystal's structure and ground state.", "r²SCAN+U can choose the wrong magnetic order, or give one to a crystal that really has none."], "caution": "The crystal's structure or ground state is in some doubt; see the notes after the results.", "values": {"band_gap_eV": 1.42, "gap_type": "indirect", "valence_top_at": "zone-boundary point k = (0, 0.5, 0.5)", "conduction_bottom_at": "near k = (0.5, 0.34, 0)", "least_direct_gap_eV": 1.46, "least_direct_gap_at": "zone-boundary point k = (0, 0.5, 0.5)", "sizes_of_the_largest_moments_within_atomic_spheres_μB": {"Ni": 1.6, "O": 0.1}}, "structure": {"cell": {"a": 5.473, "b": 5.439, "c": 12.837}, "sites": [["Ba", "2a", 0, 0, 0], ["La", "2a", 0, 0, 0.2805], ["La", "2b", 0.5, 0, 0.5072], ["La", "2b", 0.5, 0, 0.7838], ["Ni", "2a", 0, 0, 0.642], ["Ni", "2b", 0.5, 0, 0.1405], ["O", "2a", 0, 0, 0.4686], ["O", "2a", 0, 0, 0.8014], ["O", "2b", 0.5, 0, 0.3254], ["O", "2b", 0.5, 0, 0.9695], ["O", "8f", 0.2623, 0.2497, 0.6501]], "relaxed_in": "r²SCAN+U (U = 2.4 eV on Ni)", "starting_structure": "a calculated one from the Alexandria database"}, "ground_state": {"method": "r²SCAN+U", "program": "dft", "energy_above_hull_meV_per_atom": 15, "band_gap_eV": 0.57, "magnetic_order": "ferromagnetic", "kind_of_order_is_decided_in_this_method": false}, "notes_on_the_results": {"notes": ["Both edges belong to the majority spin.", "The remaining notes are on the crystal's structure and ground state.", "The magnetic order is undecided, since the lowest states are too close to rank with confidence."]}, "run_times": {"this_property": ["HSE06 single point with band energies (14 atoms, 36 k-points, bands at 8 k-points, spin-polarised): 42 s on 16 vCPUs (AMD EPYC)."]}}